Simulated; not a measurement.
{"formula": "InGaN2", "space_group": "I-42d", "property": "point defect", "of": {"defect": "In vacancy"}, "method": {"name": "r²SCAN supercell at one k-point, searched from several starting structures in PBEsol, corrected for its size, and set against HSE06's band edges", "program": "VASP 6.6.1, with our DFT code for the band edges and the permittivity, and pydefect 0.10.1 for the correction", "known_error": "This sort of defect wasn't checked systematically, but donors' levels deeper than 0.1 eV were 0.4 eV from measured ones on average, and anion vacancies' 0.6 eV; formation energies were 0.5 eV off for Schottky and Frenkel pairs, nearly all in halides, and a like calculation of neutral oxygen vacancies was 0.8 eV off."}, "notes": ["Charges from +3 to −3 were calculated, in a supercell of 64 atoms whose images lie 9.5 Å apart. There, at one mean-value k-point, away from Γ, VASP relaxed 41 defect structures with PBEsol, and then, with r²SCAN, the best at each charge that the defect held. A relaxation stops, often at its first step in the second functional, once it is predicted to gain under 4 meV more in the first or 8 meV in the second, and that gain is counted. One that runs out of steps may have up to 50 meV left. The size correction (after Kumagai and Oba) uses a static permittivity of 12.0 to 12.3 by axis.", "At a charge of −1 or above, the vacancy's holes can bond the anions around it in many ways. So further starting structures brought those anions together, or moved one towards the empty site. The most promising new structures, if any, were also relaxed in r²SCAN, and count where it finds them clearly lower. A still lower one isn't ruled out."], "caution": "Some of these results are doubtful; see the notes after them.", "values": {"host_band_gap_eV": 1.5, "stable_charges": [3, -1], "further_charges_may_be_stable": true, "transition_levels": [{"charges": "+3/-1", "above_valence_band_eV": 0.91, "below_conduction_band_eV": 0.59}], "formation_energy_with_fermi_level_at_valence_band_top_eV": {"+3": 3.62, "+2": 4.56, "+1": 5.54, "-1": 7.26, "-2": 8.98, "-3": 10.84}, "formation_energy_with_fermi_level_in_mid_gap_eV": 5.87, "growth_for_these_energies": {"chemical_potentials_from_elements_at_0_K_eV": {"In": 0.0}, "in_equilibrium_with": ["the phases into which the crystal would decompose, in its place", "elemental In", "solid InN from the Materials Project"]}, "unpaired_electrons": {"+3": 0, "-1": 2}, "capture_of_a_carrier": {"charge_before": 2, "captures": "hole", "zero_phonon_line_eV": 0.94, "relaxation_energy_eV": 0.44, "mean_phonon_energy_meV": null, "huang_rhys_factor": null, "classical_barrier_to_nonradiative_capture_eV": null, "emission_peak_if_radiative_eV": 0.5, "emission_width_at_300_K_eV": 0.41}}, "structure": {"cell": {"a": 4.771, "c": 9.364}, "sites": [["In", "4a", 0, 0, 0], ["Ga", "4b", 0, 0, 0.5], ["N", "8d", 0.2863, 0.25, 0.125]], "relaxed_in": "r²SCAN", "starting_structure": "a calculated one from the Alexandria database"}, "ground_state": {"method": "r²SCAN", "program": "our DFT code", "energy_above_hull_meV_per_atom": 33, "magnetic_order": "none"}, "notes_on_the_results": {"notes": ["Aligned by the mean electrostatic potential, HSE06's valence-band top lies 0.52 eV below r²SCAN's, and its conduction-band bottom 0.20 eV above r²SCAN's, whose gap is 0.78 eV with the supercell's settings. Unless it is said below, a deep level stays put while those edges move, so its depth changes by that edge's shift.", "The level (+3/−1) takes more than one electron at once (negative U), and there the charge +2 lies 0.03 eV higher, +1 lies 0.10 eV higher and 0 lies 0.64 eV higher with its electron self-trapped (and its self-interaction taken out).", "At a charge of −1, with two unpaired electrons and 63% of the atoms' spin on two N, its 4 nearest N (at first 2.16 Å away) move about 0.15 Å outwards. At a charge of +3, one N atom nearby moves 2.5 Å, into the empty site, and then has 2 N at 1.29 to 1.34 Å.", "At a charge of +1 it or the atoms near it can rearrange, but the best such structure that was found misses being stable by 0.10 eV where it comes nearest: one N atom nearby moves 2.5 Å, into the empty site, and then has 2 N at 1.36 Å.", "By these energies the crystal can't form from N₂ at 1000 K and 1 bar (−1.03 eV for N), so, of the growths that its competing phases allow, the one that needs the least of that gas is taken, whether or not it is the best. These energies put the crystal 33 meV per atom above its competing phases of other formulas, so it is taken as level with them, which narrows the chemical potentials' range or fixes them.", "At a charge of +2 the defect can capture a hole from the valence-band top, which frees 0.94 eV. The atoms then rearrange, by 10.9 amu^½ Å in mass-weighted distance, and give 0.44 eV to phonons, so the emission peaks at 0.50 eV. Of that relaxation, 0.23 eV is the correction for the cell's size, mostly for the ions' polarisation beyond it. The motion and its forces are only those within the cell. An atom moves by 1.5 Å or more, so that distance is too long if a like site lies nearer. By the forces that set off that motion, the phonons' mean energy is 55 meV, and so the Huang–Rhys factor is 7.9. That makes the band 0.37 eV wide at half its height in the cold, and 0.41 eV at 300 K. The two states' parabolas cross 0.14 eV up, which is the classical barrier to capture without light. Any error in HSE06's gap passes into these energies. This capture is at the level (+3/+2), 0.94 eV above the valence-band top and 0.55 eV below the conduction-band bottom. That isn't among the levels above, since the state at a charge of +2 misses being stable by 0.03 eV where it comes nearest. In that state, with one unpaired electron and 30% of the atoms' spin on one In and one N, one N atom nearby moves 2.4 Å, into the empty site, and then has 2 N at 1.30 to 1.40 Å, while one other N atom moves 2.1 Å towards the site, and 4 atoms have between them formed 3 N–N bonds of 1.30 to 1.40 Å. One pair of parabolas doesn't describe so long a move, so the phonons' energy, the Huang–Rhys factor and the barrier can't be trusted. In our tests in GaN, this method's emission peaks were 0.15 to 0.9 eV too low.", "With the Fermi level at the valence-band top, Ga on In's site and a distant vacancy of Ga together cost 0.5 eV less, so there this vacancy may turn into such a pair.", "With the Fermi level at the valence-band top, the formation energy is 6.99 eV at a charge of 0. By these runs that charge is never stable.", "The size correction reaches 2.5 eV, so the energy at a charge of −3 is less sure. Each charge's spin was chosen at a k-point that splits degenerate levels, and in PBEsol unless another came close there, so a higher one may be the true one. Only the nearest neighbours are listed, so longer bonds may be left out.", "The remaining notes are on the crystal's structure and ground state.", "At its size, the gap in r²SCAN is typically 20 to 40% too narrow, by our tests, and can be under half the real one."]}, "run_times": {"this_property": ["Our DFT code, r²SCAN single point (8 atoms, 5×5×5 k-mesh): 7 s on 4 vCPUs (AMD EPYC).", "Our DFT code, HSE06 single point (8 atoms, 147 k-points): 8.5 min on 16 vCPUs (AMD EPYC).", "Our DFT code, r²SCAN single point with band energies (8 atoms, 6×6×6 k-mesh, bands at 4 k-points): 8 s on 4 vCPUs (AMD EPYC).", "Our DFT code, r²SCAN DFPT Γ-point phonons, permittivity and Born charges with their ground state (8 atoms, 400 k-points, further k-points of its own for the field's response): 30 s on 16 vCPUs (AMD EPYC).", "pydefect, finite-size charge corrections, 54 runs: 2 to 3 s each on 4 vCPUs, summing to 2.3 min.", "Its runs, timed or not, include those on the perfect crystal, and any on an element, but not those behind its hull of competing phases."]}}